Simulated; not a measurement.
{"material": "CaSi on AlN(000-1)", "family": "contacts to nitride semiconductors", "design": {"semiconductor": "AlN", "face": "(000-1)", "contact": "CaSi"}, "name": "CaSi on AlN(000-1)", "semiconductor": "AlN", "semiconductor_face": "(000-1)", "contact": "CaSi", "contact_structure": "CrB type", "contact_space_group": "Cmcm", "spin": "none, so any magnetic order is left out", "terminating_element": null, "segregated_element": null, "method": "Periodic cells of alternating semiconductor and contact, each with two interfaces and its own orientation of the contact, which takes the strain. The learned potential PET-MAD chose each cell's endings and arrangement. Our DFT code then relaxed all but the semiconductor's middle in r²SCAN (PAW, 480 eV). A barrier joins r²SCAN's Fermi level to the bulk's HSE06 band edges through the electrostatic potential in that middle, with spin–orbit coupling in the valence edge. It is the named face's, and the interface energy is the mean of that face's and the opposite one's. The interface energy is against the bulk semiconductor and the strained contact, whose strain energy is the learned potential's, at the chemical potentials given, which are in the middle of any range that is left free, and against the pure element for any added atoms. That with no reservoir has each cell at the potentials that favour it least, of those that the two crystals allow. A relaxation has settled once its forces are under 0.12 eV/Å and the next step promises under 0.03 eV, or once they are under 0.35 eV/Å and two steps have gained under 0.03 eV.", "check_against_measurements": {"summary": "This method failed its comparison with measurements on such contacts. Against published electron barriers of 13 contacts on GaN and AlN, it was 1.16 eV off (root mean square), though studies of n-type and p-type layers differ by more than that among themselves. Within one study, the difference between two contacts was 1.00 eV off, which is worse than the 0.42 eV of predicting none. AlGaN₂, BN, most compounds and interface energies are unchecked. That comparison came before the search was made to favour stoichiometric faces, and a rerun of most of its cases was still worse than predicting none. The calculated gaps of GaN and AlN are 3.15 and 5.61 eV, against a measured 3.43 (Liu et al., MRS Proceedings) and 6.02 (Physical Review B 82, 075208, 2010). So these values are this method's, and aren't known to be a real contact's.", "properties": {}}, "notes": ["on this polar face the barrier is rough, as the potential's slope in the semiconductor's middle is followed in a straight line to the face", "every interface is clean and at 0 K; the search lets the outer 3 to 4 Å of each crystal mix, which for a reactive metal can take up most or all of the contact, as that may be only 11 Å thick", "the search is short and can miss the lowest arrangement, and the barriers have no image lowering or band bending", "the k-mesh is shifted to leave out the zone's centre, so states at a band's very edge aren't sampled; a negative barrier means that the Fermi level lies in the band, and its size is rough", "VASP supplied the band edges' small steps from the k-mesh to the true extrema, and the spin–orbit shift", "in choosing the cells, any more or less N than a stoichiometric face has was priced at whichever end of the semiconductor's range of chemical potentials favours it least", "the search could add or remove outer atoms, so the element that meets the contact needn't be the one that usually ends this face"], "electron_barrier_eV": 3.48, "hole_barrier_eV": 2.13, "hse06_band_gap_eV": 5.61, "interface_energy_J_per_m2": 1.62, "interface_energy_with_no_reservoir_J_per_m2": 1.76, "values_are": "means over the cells", "cells_without_a_result": 0, "barrier_standard_error_eV": 0.39, "barrier_standard_error_is": "from these cells' scatter", "chemical_potentials_against_the_elements_eV": {"Al": -1.63, "N": -1.63, "Ca": -0.61, "Si": -0.61}, "cells": [{"contact_face": "(010)", "contact_strains_percent": [3.5, 2.5], "area_angstrom2": 75.2, "formula": "Al81Ca22N81Si20", "electron_barrier_eV": 3.08, "hole_barrier_eV": 2.53, "interface_energy_J_per_m2": 1.46, "rough_electron_barrier_at_the_opposite_face_eV": 1.59, "k_mesh": [4, 4, 1], "largest_force_eV_per_angstrom": 0.086, "relaxation_settled": true, "thickest_mixed_layer_angstrom": 0.0, "contact_atoms": 42, "contact_atoms_over_3.6_angstrom_from_the_semiconductors": 28, "structure_from_the_learned_potential": {"lattice_angstrom": [[9.318, 0.0, 0.0], [4.659, 8.069, 0.0], [-1.502, -2.344, 36.885]], "species": ["Ca", "Ca", "Ca", "Ca", "Ca", "Ca", "Ca", "Ca", "Si", "Si", "Si", "Si", "Al", "Al", "Al", "Al", "Al", "Al", "Al", "Al", "Al", "N", "N", "N", "N", "N", "N", "N", "N", "N", "Al", "Al", "Al", "Al", "Al", "Al", "Al", "Al", "Al", "N", "N", "N", "N", "N", "N", "N", "N", "N", "Al", "Al", "Al", "Al", "Al", "Al", "Al", "Al", "Al", "N", "N", "N", "N", "N", "N", "N", "N", "N", "Al", "Al", "Al", "Al", "Al", "Al", "Al", "Al", "Al", "N", "N", "N", "N", "N", "N", "N", "N", "N", "Al", "Al", "Al", "Al", "Al", "Al", "Al", "Al", "Al", "N", "N", "N", "N", "N", "N", "N", "N", "N", "Al", "Al", "Al", "Al", "Al", "Al", "Al", "Al", "Al", "N", "N", "N", "N", "N", "N", "N", "N", "N", "Al", "Al", "Al", "Al", "Al", "Al", "Al", "Al", "Al", "N", "N", "N", "N", "N", "N", "N", "N", "N", "Al", "Al", "Al", "Al", "Al", "Al", "Al", "Al", "Al", "N", "N", "N", "N", "N", "N", "N", "N", "N", "Al", "Al", "Al", "Al", "Al", "Al", "Al", "Al", "Al", "N", "N", "N", "N", "N", "N", "N", "N", "N", "Ca", "Ca", "Ca", "Ca", "Ca", "Ca", "Si", "Si", "Si", "Si", "Si", "Si", "Si", "Si", "Ca", "Ca", "Ca", "Ca", "Ca", "Ca", "Ca", "Ca", "Si", "Si", "Si", "Si", "Si", "Si", "Si", "Si"], "cartesian_positions_angstrom": [[10.867, 7.872, -15.686], [1.55, -0.055, -15.63], [6.207, 3.886, -15.636], [10.868, 3.995, -15.458], [4.116, 1.67, -13.183], [8.305, 1.67, -13.183], [4.24, 6.024, -13.12], [8.176, 6.025, -13.114], [10.87, 7.531, -12.806], [10.869, 5.062, -12.475], [1.551, 0.308, -12.505], [6.208, 3.718, -12.369], [10.872, 8.056, -10.374], [3.041, 0.011, -10.309], [0.068, 0.01, -10.307], [6.213, 5.3, -10.304], [12.284, 5.346, -10.273], [9.459, 5.344, -10.274], [1.554, 2.625, -10.162], [4.74, 2.773, -10.172], [7.685, 2.773, -10.174], [7.806, 6.24, -9.823], [4.62, 6.24, -9.822], [4.639, 0.928, -9.784], [7.786, 0.929, -9.783], [3.102, 3.553, -9.678], [9.323, 3.552, -9.678], [10.87, 6.338, -9.56], [1.554, 0.878, -9.545], [6.213, 3.624, -9.452], [7.778, 6.268, -7.804], [4.645, 6.268, -7.804], [4.658, 0.9, -7.793], [7.766, 0.899, -7.793], [3.104, 3.579, -7.726], [9.32, 3.579, -7.726], [10.871, 6.299, -7.704], [1.554, 0.883, -7.676], [6.213, 3.598, -7.608], [13.953, 8.049, -7.2], [7.789, 8.048, -7.2], [3.116, 5.373, -7.186], [9.308, 5.374, -7.186], [6.212, 0.035, -7.187], [6.212, 5.425, -7.184], [7.783, 2.672, -7.158], [4.642, 2.673, -7.158], [10.871, 2.693, -7.16], [-0.012, -0.01, -5.272], [10.872, 2.692, -5.248], [12.43, 5.38, -5.264], [7.779, 8.059, -5.272], [4.648, 2.679, -5.248], [6.213, 5.404, -5.262], [10.871, 8.082, -5.269], [7.777, 2.679, -5.248], [9.313, 5.38, -5.264], [7.766, 0.892, -4.683], [9.32, 3.589, -4.685], [10.871, 6.28, -4.706], [1.553, 0.886, -4.71], [3.104, 3.589, -4.685], [4.656, 6.276, -4.685], [4.658, 0.892, -4.683], [6.212, 3.592, -4.712], [7.768, 6.276, -4.685], [7.765, 0.897, -2.781], [9.318, 3.586, -2.781], [10.871, 6.276, -2.781], [1.553, 0.897, -2.781], [3.106, 3.586, -2.781], [4.659, 6.276, -2.781], [4.659, 0.897, -2.781], [6.212, 3.586, -2.781], [7.765, 6.276, -2.781], [0.0, 0.0, -2.193], [10.871, 2.69, -2.193], [12.424, 5.38, -2.193], [7.765, 8.069, -2.193], [4.659, 2.69, -2.193], [6.212, 5.38, -2.193], [10.871, 8.069, -2.193], [7.765, 2.69, -2.193], [9.318, 5.38, -2.193], [0.0, 0.0, -0.294], [10.871, 2.69, -0.294], [12.424, 5.38, -0.294], [7.765, 8.069, -0.294], [4.659, 2.69, -0.294], [6.212, 5.38, -0.294], [10.871, 8.069, -0.294], [7.765, 2.69, -0.294], [9.318, 5.38, -0.294], [7.765, 0.897, 0.294], [9.318, 3.586, 0.294], [10.871, 6.276, 0.294], [1.553, 0.897, 0.294], [3.106, 3.586, 0.294], [4.659, 6.276, 0.294], [4.659, 0.897, 0.294], [6.212, 3.586, 0.294], [7.765, 6.276, 0.294], [7.765, 0.897, 2.193], [9.318, 3.586, 2.193], [10.871, 6.276, 2.193], [1.553, 0.897, 2.193], [3.106, 3.586, 2.193], [4.659, 6.276, 2.193], [4.659, 0.897, 2.193], [6.212, 3.586, 2.193], [7.765, 6.276, 2.193], [0.0, 0.0, 2.781], [10.871, 2.69, 2.781], [12.424, 5.38, 2.781], [7.765, 8.069, 2.781], [4.659, 2.69, 2.781], [6.212, 5.38, 2.781], [10.871, 8.069, 2.781], [7.765, 2.69, 2.781], [9.318, 5.38, 2.781], [0.001, -0.003, 4.675], [10.871, 2.694, 4.679], [12.424, 5.378, 4.678], [7.766, 8.067, 4.682], [4.66, 2.694, 4.681], [6.213, 5.378, 4.678], [10.872, 8.067, 4.681], [7.767, 2.694, 4.679], [9.319, 5.377, 4.674], [7.769, 0.9, 5.261], [9.318, 3.591, 5.287], [10.869, 6.266, 5.281], [1.549, 0.9, 5.26], [3.105, 3.591, 5.285], [4.659, 6.269, 5.285], [4.66, 0.9, 5.262], [6.214, 3.591, 5.285], [7.767, 6.266, 5.28], [4.66, 0.9, 7.151], [1.544, 0.899, 7.146], [7.773, 0.899, 7.146], [7.77, 6.261, 7.175], [10.867, 6.262, 7.176], [3.104, 3.598, 7.182], [6.216, 3.597, 7.182], [4.659, 6.268, 7.182], [9.318, 3.598, 7.183], [7.755, 8.061, 7.694], [10.882, 8.062, 7.697], [4.66, 2.701, 7.753], [4.658, 8.061, 7.743], [10.867, 2.692, 7.77], [7.77, 2.692, 7.773], [6.215, 5.386, 7.818], [12.422, 5.386, 7.818], [9.319, 5.377, 7.838], [3.092, 0.032, 9.555], [6.229, 0.031, 9.559], [4.662, 2.625, 9.636], [9.317, 0.02, 9.624], [1.543, 2.64, 9.657], [7.78, 2.643, 9.662], [12.397, 5.404, 9.719], [6.244, 5.401, 9.72], [9.319, 5.364, 9.766], [4.659, 0.851, 10.123], [1.558, 0.861, 10.236], [7.761, 0.862, 10.246], [3.094, 3.584, 10.346], [6.226, 3.583, 10.35], [10.872, 6.348, 10.389], [7.765, 6.351, 10.388], [9.319, 3.558, 10.408], [4.66, 6.299, 10.427], [9.32, 7.436, 11.89], [4.66, 4.093, 11.98], [6.253, 7.477, 12.109], [12.384, 7.486, 12.134], [10.916, 3.54, 12.337], [7.709, 3.496, 12.373], [4.734, 1.653, 13.824], [9.359, 1.493, 13.938], [9.354, 5.508, 13.988], [4.704, 5.772, 14.126], [9.361, 3.514, 15.338], [4.713, 3.612, 15.3], [4.704, 7.708, 15.463], [9.37, 7.642, 15.222], [7.06, 5.621, 15.906], [11.666, 5.611, 15.901], [7.012, 1.568, 15.875], [2.408, 1.571, 15.846], [9.369, 3.547, 18.384], [4.71, 3.596, 18.367], [4.71, 7.663, 18.437], [9.368, 7.624, 18.344], [7.03, 5.611, 19.072], [11.705, 5.61, 19.072], [7.025, 1.576, 19.079], [2.393, 1.574, 19.073], [7.013, 3.583, 20.553], [2.403, 3.582, 20.55], [11.689, 7.634, 20.557], [7.045, 7.634, 20.555]]}, "structure_relaxed_in_r2scan": {"lattice_angstrom": [[9.318, 0.0, 0.0], [4.659, 8.069, 0.0], [-1.505, -2.378, 36.839]], "species": ["Ca", "Ca", "Ca", "Ca", "Ca", "Ca", "Ca", "Ca", "Si", "Si", "Si", "Si", "Al", "Al", "Al", "Al", "Al", "Al", "Al", "Al", "Al", "N", "N", "N", "N", "N", "N", "N", "N", "N", "Al", "Al", "Al", "Al", "Al", "Al", "Al", "Al", "Al", "N", "N", "N", "N", "N", "N", "N", "N", "N", "Al", "Al", "Al", "Al", "Al", "Al", "Al", "Al", "Al", "N", "N", "N", "N", "N", "N", "N", "N", "N", "Al", "Al", "Al", "Al", "Al", "Al", "Al", "Al", "Al", "N", "N", "N", "N", "N", "N", "N", "N", "N", "Al", "Al", "Al", "Al", "Al", "Al", "Al", "Al", "Al", "N", "N", "N", "N", "N", "N", "N", "N", "N", "Al", "Al", "Al", "Al", "Al", "Al", "Al", "Al", "Al", "N", "N", "N", "N", "N", "N", "N", "N", "N", "Al", "Al", "Al", "Al", "Al", "Al", "Al", "Al", "Al", "N", "N", "N", "N", "N", "N", "N", "N", "N", "Al", "Al", "Al", "Al", "Al", "Al", "Al", "Al", "Al", "N", "N", "N", "N", "N", "N", "N", "N", "N", "Al", "Al", "Al", "Al", "Al", "Al", "Al", "Al", "Al", "N", "N", "N", "N", "N", "N", "N", "N", "N", "Ca", "Ca", "Ca", "Ca", "Ca", "Ca", "Si", "Si", "Si", "Si", "Si", "Si", "Si", "Si", "Ca", "Ca", "Ca", "Ca", "Ca", "Ca", "Ca", "Ca", "Si", "Si", "Si", "Si", "Si", "Si", "Si", "Si"], "cartesian_positions_angstrom": [[10.869, 7.899, -15.688], [1.551, -0.007, -15.66], [6.211, 3.92, -15.645], [10.869, 4.01, -15.486], [4.108, 1.72, -13.256], [8.314, 1.721, -13.257], [4.242, 6.063, -13.182], [8.178, 6.061, -13.18], [10.87, 7.565, -12.782], [10.871, 5.075, -12.493], [1.553, 0.377, -12.462], [6.209, 3.722, -12.362], [10.87, 8.056, -10.354], [3.039, 0.022, -10.311], [0.067, 0.022, -10.31], [6.211, 5.306, -10.307], [12.291, 5.341, -10.296], [9.452, 5.341, -10.296], [1.553, 2.608, -10.206], [4.742, 2.771, -10.194], [7.682, 2.77, -10.193], [7.806, 6.248, -9.808], [4.617, 6.249, -9.807], [4.641, 0.931, -9.758], [7.782, 0.93, -9.758], [3.1, 3.547, -9.684], [9.323, 3.548, -9.684], [10.872, 6.324, -9.567], [1.553, 0.878, -9.524], [6.212, 3.62, -9.451], [7.779, 6.266, -7.82], [4.645, 6.266, -7.819], [4.657, 0.9, -7.799], [7.767, 0.9, -7.799], [3.103, 3.574, -7.75], [9.321, 3.573, -7.75], [10.87, 6.292, -7.719], [1.553, 0.881, -7.677], [6.212, 3.597, -7.622], [13.951, 8.046, -7.185], [7.79, 8.046, -7.185], [3.115, 5.37, -7.182], [9.309, 5.369, -7.182], [6.212, 0.028, -7.181], [6.212, 5.423, -7.176], [7.782, 2.675, -7.15], [4.641, 2.675, -7.15], [10.871, 2.692, -7.152], [-0.013, -0.012, -5.273], [10.871, 2.693, -5.254], [12.43, 5.377, -5.271], [7.778, 8.057, -5.274], [4.648, 2.68, -5.253], [6.212, 5.403, -5.267], [10.871, 8.081, -5.274], [7.776, 2.68, -5.253], [9.312, 5.377, -5.271], [7.766, 0.893, -4.678], [9.319, 3.588, -4.679], [10.871, 6.279, -4.702], [1.553, 0.888, -4.704], [3.104, 3.588, -4.679], [4.655, 6.275, -4.68], [4.658, 0.893, -4.678], [6.212, 3.592, -4.704], [7.768, 6.275, -4.68], [7.765, 0.897, -2.781], [9.318, 3.586, -2.781], [10.871, 6.276, -2.781], [1.553, 0.897, -2.781], [3.106, 3.586, -2.781], [4.659, 6.276, -2.781], [4.659, 0.897, -2.781], [6.212, 3.586, -2.781], [7.765, 6.276, -2.781], [0.0, 0.0, -2.193], [10.871, 2.69, -2.193], [12.424, 5.38, -2.193], [7.765, 8.069, -2.193], [4.659, 2.69, -2.193], [6.212, 5.38, -2.193], [10.871, 8.069, -2.193], [7.765, 2.69, -2.193], [9.318, 5.38, -2.193], [0.0, 0.0, -0.294], [10.871, 2.69, -0.294], [12.424, 5.38, -0.294], [7.765, 8.069, -0.294], [4.659, 2.69, -0.294], [6.212, 5.38, -0.294], [10.871, 8.069, -0.294], [7.765, 2.69, -0.294], [9.318, 5.38, -0.294], [7.765, 0.897, 0.294], [9.318, 3.586, 0.294], [10.871, 6.276, 0.294], [1.553, 0.897, 0.294], [3.106, 3.586, 0.294], [4.659, 6.276, 0.294], [4.659, 0.897, 0.294], [6.212, 3.586, 0.294], [7.765, 6.276, 0.294], [7.765, 0.897, 2.193], [9.318, 3.586, 2.193], [10.871, 6.276, 2.193], [1.553, 0.897, 2.193], [3.106, 3.586, 2.193], [4.659, 6.276, 2.193], [4.659, 0.897, 2.193], [6.212, 3.586, 2.193], [7.765, 6.276, 2.193], [0.0, 0.0, 2.781], [10.871, 2.69, 2.781], [12.424, 5.38, 2.781], [7.765, 8.069, 2.781], [4.659, 2.69, 2.781], [6.212, 5.38, 2.781], [10.871, 8.069, 2.781], [7.765, 2.69, 2.781], [9.318, 5.38, 2.781], [-0.0, -0.002, 4.684], [10.869, 2.695, 4.686], [12.423, 5.378, 4.684], [7.765, 8.068, 4.692], [4.659, 2.694, 4.69], [6.212, 5.377, 4.684], [10.87, 8.068, 4.692], [7.766, 2.695, 4.686], [9.318, 5.376, 4.681], [7.769, 0.902, 5.251], [9.318, 3.591, 5.277], [10.869, 6.265, 5.268], [1.548, 0.902, 5.251], [3.104, 3.591, 5.274], [4.659, 6.27, 5.272], [4.659, 0.902, 5.254], [6.214, 3.591, 5.274], [7.767, 6.265, 5.268], [4.66, 0.898, 7.162], [1.543, 0.897, 7.151], [7.774, 0.898, 7.151], [7.769, 6.262, 7.176], [10.867, 6.262, 7.177], [3.103, 3.598, 7.184], [6.216, 3.598, 7.185], [4.659, 6.269, 7.182], [9.317, 3.598, 7.188], [7.754, 8.061, 7.674], [10.883, 8.061, 7.677], [4.659, 2.703, 7.735], [4.658, 8.061, 7.725], [10.868, 2.692, 7.751], [7.768, 2.692, 7.755], [6.214, 5.386, 7.798], [12.422, 5.387, 7.798], [9.318, 5.38, 7.818], [3.088, 0.03, 9.55], [6.232, 0.03, 9.554], [4.66, 2.622, 9.628], [9.316, 0.02, 9.625], [1.539, 2.64, 9.653], [7.778, 2.642, 9.661], [12.398, 5.404, 9.719], [6.238, 5.402, 9.719], [9.317, 5.365, 9.767], [4.659, 0.846, 10.086], [1.559, 0.862, 10.21], [7.76, 0.862, 10.22], [3.094, 3.583, 10.315], [6.224, 3.583, 10.319], [10.872, 6.35, 10.356], [7.764, 6.352, 10.355], [9.318, 3.559, 10.378], [4.659, 6.302, 10.392], [9.319, 7.446, 11.894], [4.658, 4.059, 11.98], [6.255, 7.478, 12.132], [12.383, 7.483, 12.158], [10.923, 3.512, 12.352], [7.702, 3.486, 12.389], [4.725, 1.65, 13.823], [9.355, 1.501, 13.942], [9.361, 5.517, 13.972], [4.705, 5.747, 14.109], [9.36, 3.533, 15.342], [4.712, 3.604, 15.314], [4.706, 7.694, 15.454], [9.368, 7.647, 15.248], [7.061, 5.627, 15.911], [11.668, 5.615, 15.908], [7.008, 1.564, 15.881], [2.408, 1.571, 15.86], [9.365, 3.551, 18.364], [4.706, 3.599, 18.344], [4.705, 7.674, 18.406], [9.364, 7.628, 18.32], [7.021, 5.616, 19.076], [11.709, 5.613, 19.075], [7.025, 1.583, 19.075], [2.388, 1.582, 19.072], [7.014, 3.587, 20.529], [2.396, 3.587, 20.528], [11.686, 7.642, 20.513], [7.042, 7.642, 20.515]]}}, {"contact_face": "(111)", "contact_strains_percent": [4.3, -3.6], "area_angstrom2": 66.8, "formula": "Al72Ca20N72Si18", "electron_barrier_eV": 3.87, "hole_barrier_eV": 1.74, "interface_energy_J_per_m2": 1.78, "rough_electron_barrier_at_the_opposite_face_eV": 0.79, "k_mesh": [4, 4, 1], "largest_force_eV_per_angstrom": 0.111, "relaxation_settled": true, "thickest_mixed_layer_angstrom": 0.0, "contact_atoms": 38, "contact_atoms_over_3.6_angstrom_from_the_semiconductors": 24, "structure_from_the_learned_potential": {"lattice_angstrom": [[-3.106, 5.38, 0.0], [-7.765, -8.069, 0.0], [1.921, 6.56, 36.72]], "species": ["Ca", "Ca", "Si", "Si", "Ca", "Si", "Ca", "Si", "Ca", "Ca", "Si", "Si", "Al", "Al", "Al", "Al", "Al", "Al", "Al", "N", "N", "N", "N", "N", "N", "N", "Al", "N", "Al", "Al", "Al", "Al", "Al", "Al", "Al", "Al", "N", "N", "N", "N", "N", "N", "N", "N", "Al", "Al", "Al", "Al", "Al", "Al", "Al", "Al", "N", "N", "N", "N", "N", "N", "N", "N", "Al", "Al", "Al", "Al", "Al", "Al", "Al", "Al", "N", "N", "N", "N", "N", "N", "N", "N", "Al", "Al", "Al", "Al", "Al", "Al", "Al", "Al", "N", "N", "N", "N", "N", "N", "N", "N", "Al", "Al", "Al", "Al", "Al", "Al", "Al", "Al", "N", "N", "N", "N", "N", "N", "N", "N", "Al", "Al", "Al", "Al", "Al", "Al", "Al", "Al", "N", "N", "N", "N", "N", "N", "N", "N", "Al", "Al", "Al", "Al", "Al", "Al", "Al", "Al", "N", "N", "N", "N", "N", "N", "N", "N", "Al", "Al", "Al", "Al", "Al", "Al", "Al", "Al", "N", "N", "N", "N", "N", "N", "N", "N", "Ca", "Ca", "Si", "Ca", "Ca", "Si", "Si", "Si", "Ca", "Ca", "Ca", "Ca", "Si", "Si", "Si", "Si", "Ca", "Ca", "Ca", "Ca", "Si", "Si", "Si", "Si", "Ca", "Ca"], "cartesian_positions_angstrom": [[-1.909, 0.498, -15.429], [-5.731, -3.636, -15.424], [-4.102, 2.866, -15.228], [-7.888, -1.29, -15.164], [-7.216, -5.998, -13.251], [-4.382, 1.42, -13.222], [-3.328, -1.748, -13.182], [-8.015, -2.903, -13.166], [-2.888, 3.882, -12.784], [-6.774, -0.266, -12.595], [-5.748, -3.533, -12.463], [-2.091, 0.938, -12.391], [-4.677, 2.608, -10.375], [-7.808, -2.69, -10.386], [-4.752, -2.704, -10.269], [-6.198, -5.276, -10.262], [-1.544, 2.556, -10.27], [-3.016, 0.027, -10.238], [-7.781, -7.986, -10.205], [-3.115, 3.574, -9.838], [-3.127, -1.824, -9.796], [-7.819, -4.468, -9.712], [-9.296, -1.735, -9.692], [-4.601, 0.886, -9.629], [-6.276, -1.798, -9.634], [-4.654, -4.452, -9.574], [-6.193, 0.013, -9.436], [-1.526, 0.867, -9.47], [-3.097, 3.596, -7.802], [-3.1, -1.798, -7.794], [-7.81, -4.49, -7.77], [-9.313, -1.783, -7.759], [-6.237, -1.886, -7.68], [-4.545, 0.947, -7.673], [-4.74, -4.445, -7.648], [-1.526, 0.887, -7.633], [-6.197, 0.003, -7.337], [-4.649, 2.724, -7.201], [-1.577, 2.7, -7.171], [-10.831, -2.71, -7.174], [-6.256, -5.378, -7.169], [-4.642, -2.67, -7.161], [-7.79, -2.711, -7.164], [-3.086, -0.039, -7.147], [-7.781, -2.699, -5.247], [-6.207, 0.0, -5.272], [-4.651, 2.709, -5.26], [-6.236, -5.388, -5.247], [-4.645, -2.678, -5.239], [-3.094, -0.015, -5.236], [-9.325, -5.37, -5.251], [0.017, -0.011, -5.252], [-9.316, -1.792, -4.687], [-4.656, -4.489, -4.736], [-3.1, -1.8, -4.683], [-7.771, -4.482, -4.685], [-6.213, -1.787, -4.726], [-4.663, 0.897, -4.733], [-3.108, 3.584, -4.685], [-1.546, 0.895, -4.709], [-9.318, -1.793, -2.781], [-4.659, -4.483, -2.781], [-3.106, -1.793, -2.781], [-7.765, -4.483, -2.781], [-6.212, -1.793, -2.781], [-4.659, 0.897, -2.781], [-3.106, 3.586, -2.781], [-1.553, 0.897, -2.781], [-7.765, -2.69, -2.193], [-6.212, 0.0, -2.193], [-4.659, 2.69, -2.193], [-6.212, -5.38, -2.193], [-4.659, -2.69, -2.193], [-3.106, 0.0, -2.193], [-9.318, -5.38, -2.193], [0.0, 0.0, -2.193], [-7.765, -2.69, -0.294], [-6.212, 0.0, -0.294], [-4.659, 2.69, -0.294], [-6.212, -5.38, -0.294], [-4.659, -2.69, -0.294], [-3.106, 0.0, -0.294], [-9.318, -5.38, -0.294], [0.0, 0.0, -0.294], [-9.318, -1.793, 0.294], [-4.659, -4.483, 0.294], [-3.106, -1.793, 0.294], [-7.765, -4.483, 0.294], [-6.212, -1.793, 0.294], [-4.659, 0.897, 0.294], [-3.106, 3.586, 0.294], [-1.553, 0.897, 0.294], [-9.318, -1.793, 2.193], [-4.659, -4.483, 2.193], [-3.106, -1.793, 2.193], [-7.765, -4.483, 2.193], [-6.212, -1.793, 2.193], [-4.659, 0.897, 2.193], [-3.106, 3.586, 2.193], [-1.553, 0.897, 2.193], [-7.765, -2.69, 2.781], [-6.212, 0.0, 2.781], [-4.659, 2.69, 2.781], [-6.212, -5.38, 2.781], [-4.659, -2.69, 2.781], [-3.106, 0.0, 2.781], [-9.318, -5.38, 2.781], [0.0, 0.0, 2.781], [-7.764, -2.688, 4.685], [-6.205, -0.001, 4.681], [-4.657, 2.689, 4.694], [-6.208, -5.382, 4.675], [-4.659, -2.69, 4.682], [-3.106, 0.001, 4.686], [-9.32, -5.38, 4.683], [-0.002, -0.002, 4.679], [-9.324, -1.793, 5.27], [-4.655, -4.488, 5.267], [-3.111, -1.792, 5.269], [-7.761, -4.488, 5.261], [-6.211, -1.792, 5.276], [-4.658, 0.892, 5.282], [-3.103, 3.591, 5.282], [-1.55, 0.896, 5.276], [-7.764, -4.493, 7.148], [-4.64, -4.491, 7.158], [-9.34, -1.798, 7.164], [-3.109, -1.787, 7.169], [-6.212, -1.789, 7.178], [-1.545, 0.896, 7.179], [-4.652, 0.894, 7.195], [-3.108, 3.597, 7.193], [-7.782, -2.698, 7.712], [-4.669, 2.695, 7.727], [-4.662, -2.707, 7.752], [-6.2, -5.378, 7.753], [-9.307, -5.378, 7.76], [-3.086, 0.002, 7.771], [-6.211, -0.002, 7.792], [-7.769, -8.059, 7.811], [-7.8, -2.712, 9.57], [-4.707, 2.709, 9.615], [-6.212, -5.395, 9.629], [-4.674, -2.67, 9.642], [-9.326, -5.334, 9.652], [-3.067, -0.001, 9.684], [-6.127, -0.031, 9.729], [-3.12, 5.341, 9.76], [-6.238, -1.84, 10.23], [-3.135, -1.796, 10.246], [-4.608, 0.926, 10.237], [-3.142, 3.546, 10.249], [-4.644, -4.498, 10.306], [-7.741, -4.475, 10.301], [-9.305, -1.787, 10.336], [-1.539, 0.963, 10.416], [-3.296, 1.955, 11.948], [-7.625, -6.121, 12.022], [-4.794, -4.649, 12.077], [-7.316, -2.384, 12.175], [-3.794, -1.759, 12.455], [-5.795, 0.43, 13.084], [-1.992, 2.836, 14.643], [-6.031, -1.248, 14.814], [-5.105, -4.23, 14.909], [-1.18, -0.148, 15.026], [-8.621, -2.562, 15.695], [-4.678, 1.499, 15.575], [-3.783, -1.518, 15.782], [-7.637, -5.631, 15.798], [-3.987, -3.18, 17.598], [-7.892, -7.226, 17.659], [-2.249, 3.208, 17.767], [-6.141, -0.803, 17.813], [-6.619, -4.502, 18.451], [-2.732, -0.488, 18.479], [-4.87, 1.894, 18.65], [-8.787, -2.118, 18.678], [-5.101, 0.232, 20.486], [-9.05, -3.716, 20.501], [-8.069, -6.734, 20.703], [-4.124, -2.748, 20.65]]}, "structure_relaxed_in_r2scan": {"lattice_angstrom": [[-3.106, 5.38, 0.0], [-7.765, -8.069, 0.0], [1.928, 6.632, 36.736]], "species": ["Ca", "Ca", "Si", "Si", "Ca", "Si", "Ca", "Si", "Ca", "Ca", "Si", "Si", "Al", "Al", "Al", "Al", "Al", "Al", "Al", "N", "N", "N", "N", "N", "N", "N", "Al", "N", "Al", "Al", "Al", "Al", "Al", "Al", "Al", "Al", "N", "N", "N", "N", "N", "N", "N", "N", "Al", "Al", "Al", "Al", "Al", "Al", "Al", "Al", "N", "N", "N", "N", "N", "N", "N", "N", "Al", "Al", "Al", "Al", "Al", "Al", "Al", "Al", "N", "N", "N", "N", "N", "N", "N", "N", "Al", "Al", "Al", "Al", "Al", "Al", "Al", "Al", "N", "N", "N", "N", "N", "N", "N", "N", "Al", "Al", "Al", "Al", "Al", "Al", "Al", "Al", "N", "N", "N", "N", "N", "N", "N", "N", "Al", "Al", "Al", "Al", "Al", "Al", "Al", "Al", "N", "N", "N", "N", "N", "N", "N", "N", "Al", "Al", "Al", "Al", "Al", "Al", "Al", "Al", "N", "N", "N", "N", "N", "N", "N", "N", "Al", "Al", "Al", "Al", "Al", "Al", "Al", "Al", "N", "N", "N", "N", "N", "N", "N", "N", "Ca", "Ca", "Si", "Ca", "Ca", "Si", "Si", "Si", "Ca", "Ca", "Ca", "Ca", "Si", "Si", "Si", "Si", "Ca", "Ca", "Ca", "Ca", "Si", "Si", "Si", "Si", "Ca", "Ca"], "cartesian_positions_angstrom": [[-1.942, 0.477, -15.455], [-5.728, -3.657, -15.439], [-4.131, 2.791, -15.242], [-7.903, -1.356, -15.2], [-7.212, -6.073, -13.242], [-4.423, 1.383, -13.26], [-3.344, -1.77, -13.231], [-8.021, -2.922, -13.154], [-2.92, 3.86, -12.814], [-6.795, -0.255, -12.707], [-5.75, -3.508, -12.494], [-2.041, 0.903, -12.414], [-4.686, 2.63, -10.418], [-7.815, -2.686, -10.406], [-4.762, -2.716, -10.301], [-6.21, -5.312, -10.31], [-1.544, 2.557, -10.291], [-3.01, 0.032, -10.27], [-7.768, -7.934, -10.334], [-3.114, 3.581, -9.835], [-3.152, -1.818, -9.773], [-7.809, -4.471, -9.707], [-9.284, -1.741, -9.659], [-4.602, 0.899, -9.635], [-6.269, -1.795, -9.63], [-4.668, -4.465, -9.579], [-6.193, 0.019, -9.524], [-1.523, 0.867, -9.481], [-3.097, 3.606, -7.852], [-3.105, -1.795, -7.818], [-7.806, -4.486, -7.791], [-9.315, -1.788, -7.775], [-6.24, -1.873, -7.71], [-4.55, 0.951, -7.712], [-4.736, -4.451, -7.681], [-1.523, 0.889, -7.663], [-6.196, 0.009, -7.303], [-4.649, 2.728, -7.195], [-1.577, 2.704, -7.164], [-10.836, -2.71, -7.155], [-6.251, -5.376, -7.154], [-4.651, -2.672, -7.155], [-7.783, -2.707, -7.147], [-3.09, -0.03, -7.141], [-7.778, -2.698, -5.252], [-6.206, 0.003, -5.288], [-4.651, 2.711, -5.275], [-6.234, -5.384, -5.254], [-4.648, -2.678, -5.251], [-3.098, -0.012, -5.249], [-9.327, -5.368, -5.264], [0.015, -0.012, -5.261], [-9.317, -1.791, -4.679], [-4.655, -4.487, -4.719], [-3.102, -1.798, -4.678], [-7.772, -4.482, -4.676], [-6.213, -1.783, -4.71], [-4.664, 0.901, -4.718], [-3.11, 3.584, -4.676], [-1.548, 0.897, -4.699], [-9.318, -1.793, -2.781], [-4.659, -4.483, -2.781], [-3.106, -1.793, -2.781], [-7.765, -4.483, -2.781], [-6.212, -1.793, -2.781], [-4.659, 0.897, -2.781], [-3.106, 3.586, -2.781], [-1.553, 0.897, -2.781], [-7.765, -2.69, -2.193], [-6.212, 0.0, -2.193], [-4.659, 2.69, -2.193], [-6.212, -5.38, -2.193], [-4.659, -2.69, -2.193], [-3.106, 0.0, -2.193], [-9.318, -5.38, -2.193], [0.0, 0.0, -2.193], [-7.765, -2.69, -0.294], [-6.212, 0.0, -0.294], [-4.659, 2.69, -0.294], [-6.212, -5.38, -0.294], [-4.659, -2.69, -0.294], [-3.106, 0.0, -0.294], [-9.318, -5.38, -0.294], [0.0, 0.0, -0.294], [-9.318, -1.793, 0.294], [-4.659, -4.483, 0.294], [-3.106, -1.793, 0.294], [-7.765, -4.483, 0.294], [-6.212, -1.793, 0.294], [-4.659, 0.897, 0.294], [-3.106, 3.586, 0.294], [-1.553, 0.897, 0.294], [-9.318, -1.793, 2.193], [-4.659, -4.483, 2.193], [-3.106, -1.793, 2.193], [-7.765, -4.483, 2.193], [-6.212, -1.793, 2.193], [-4.659, 0.897, 2.193], [-3.106, 3.586, 2.193], [-1.553, 0.897, 2.193], [-7.765, -2.69, 2.781], [-6.212, 0.0, 2.781], [-4.659, 2.69, 2.781], [-6.212, -5.38, 2.781], [-4.659, -2.69, 2.781], [-3.106, 0.0, 2.781], [-9.318, -5.38, 2.781], [0.0, 0.0, 2.781], [-7.765, -2.69, 4.695], [-6.205, -0.003, 4.691], [-4.658, 2.687, 4.705], [-6.21, -5.384, 4.686], [-4.66, -2.692, 4.691], [-3.107, 0.001, 4.695], [-9.32, -5.381, 4.693], [-0.003, -0.003, 4.688], [-9.324, -1.796, 5.261], [-4.656, -4.49, 5.255], [-3.112, -1.793, 5.255], [-7.761, -4.489, 5.254], [-6.212, -1.795, 5.264], [-4.658, 0.891, 5.272], [-3.103, 3.59, 5.27], [-1.55, 0.895, 5.263], [-7.762, -4.497, 7.156], [-4.64, -4.496, 7.16], [-9.338, -1.801, 7.171], [-3.111, -1.79, 7.167], [-6.212, -1.793, 7.181], [-1.544, 0.893, 7.178], [-4.654, 0.89, 7.202], [-3.108, 3.595, 7.196], [-7.778, -2.701, 7.702], [-4.67, 2.695, 7.704], [-4.661, -2.71, 7.737], [-6.198, -5.382, 7.742], [-9.308, -5.382, 7.744], [-3.084, -0.002, 7.748], [-6.212, -0.008, 7.776], [-7.769, -8.062, 7.793], [-7.801, -2.722, 9.573], [-4.71, 2.709, 9.603], [-6.213, -5.404, 9.632], [-4.673, -2.675, 9.64], [-9.324, -5.342, 9.654], [-3.069, -0.003, 9.673], [-6.13, -0.033, 9.727], [-3.122, 5.342, 9.759], [-6.237, -1.842, 10.22], [-3.136, -1.794, 10.232], [-4.608, 0.925, 10.191], [-3.143, 3.544, 10.222], [-4.641, -4.504, 10.275], [-7.743, -4.484, 10.28], [-9.307, -1.798, 10.311], [-1.545, 0.954, 10.394], [-3.317, 1.942, 11.945], [-7.623, -6.111, 12.059], [-4.831, -4.624, 12.067], [-7.337, -2.344, 12.199], [-3.83, -1.749, 12.457], [-5.818, 0.468, 13.118], [-1.993, 2.852, 14.608], [-6.018, -1.224, 14.801], [-5.133, -4.22, 14.88], [-1.174, -0.14, 15.025], [-8.64, -2.542, 15.684], [-4.657, 1.517, 15.579], [-3.799, -1.525, 15.789], [-7.642, -5.607, 15.761], [-3.968, -3.175, 17.601], [-7.903, -7.195, 17.647], [-2.251, 3.23, 17.762], [-6.158, -0.793, 17.825], [-6.628, -4.482, 18.429], [-2.724, -0.468, 18.486], [-4.858, 1.903, 18.652], [-8.795, -2.093, 18.652], [-5.111, 0.261, 20.494], [-9.041, -3.662, 20.476], [-8.073, -6.706, 20.687], [-4.138, -2.732, 20.664]]}}], "notes_on_the_results": {"notes": ["the search could add or remove atoms at the chemical potentials given, as if from a reservoir, and the interface energy includes what that gained; had the two crystals been their only source, with pure elements left over, the same cells would give 1.76 J/m², or less if those elements reacted in turn"]}, "run_times": ["structure search with the learned potential PET-MAD, 2 runs (182 to 204 atoms): 1,057 to 1,084 s each on 16 vCPUs (AMD EPYC).", "r²SCAN relaxation in our DFT code, 2 runs (182 to 204 atoms): 159 to 204 s each on 16 vCPUs (AMD EPYC).", "r²SCAN single point in our DFT code (204 atoms): 429 s on 16 vCPUs (AMD EPYC).", "r²SCAN single point in our DFT code (182 atoms): 122 s on 16 vCPUs (AMD EPYC)."]}